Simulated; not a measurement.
{"title": "A matched pair for the selective deposition of HfO₂: HfCl₄, with Et₂S as the inhibitor, on Cu(111) and on HfO₂", "precursor": "HfCl₄ [hafnium tetrachloride]", "inhibitor": "Et₂S [diethyl sulfide]", "co-reactant": "H₂O [water]", "series": ["Selective deposition: HfCl₄ [hafnium tetrachloride], after each inhibitor, on two surfaces. The first is bare Cu(111), and the second is amorphous HfO₂ with 6.7 OH per nm²"], "method": "Plane-wave PAW DFT, on periodic slabs. Learned potentials quenched any glass and proposed the poses and paths, and r²SCAN+rVV10 refined the lowest, so it gives the structures, bond lengths and charges. The other functionals' energies are single points on those structures, with hybrids only where the slab has a gap. A lower pose or path may exist, and only a few sorts of first reaction were searched. On a layer those were up to three sorts at what is left of the surface, and one attack on the inhibitor.", "known_errors": "Such calculations failed our test of whether they predict a measured selectivity. A kinetic rule, which we fixed beforehand, turned their energies into a call of growth on one surface, on the other, or with no selectivity. It was right for 22 of 50 published cases (44%), where always saying “no selectivity” is right for 25. Of the 25 selective cases it got 6 and had 3 backwards, and it called 9 of the other 25 selective. Where all the functionals agreed it was right for 19 of 38. On 24 further cases it got 11, as does that same guess. This tests the slabs, the energies and that rule together, and says nothing of any one energy's accuracy. The simpler comparisons of rates that are given here weren't tested themselves, and neither they nor the methods' agreement should be read as a forecast of whether or where a film grows. Each surface is one small, ideal patch, which is taken to stay as it is. A rate is that of the most reactive site that was found, however scarce, so a face with few such sites can seem as reactive as one with many. Steps, grain boundaries, dirt, later reactions, the precursor's decomposition in the gas and the growth of nuclei are left out, so a ratio of first steps' rates isn't a film's selectivity. This method's transition states missed our check against measurements: r²SCAN+rVV10 put 18 of 19, mostly of small molecules on silicon and metals, lower against the gas than experiments do, and was off by 0.38 eV on average (76% of their mean size, or 3.7 decades in a rate at 250 °C), and rev-vdW-DF2 by 0.30 eV (59%). A second check judged r²SCAN+rVV10's mean errors by pass marks that we fixed beforehand. Its measurements are mostly of small molecules, and its desorptions mostly of weakly bound ones, near 200 K. The 55 free-energy barriers to desorption from metals were 22% off, mostly too high, which passes, but is no better than guessing one value for all (rev-vdW-DF2 was 30% off, mostly too low, and misses). Without Au and Ag r²SCAN+rVV10's error is 32%, which would miss. The 31 on bare oxides and graphite were 18% off, which passes (rev-vdW-DF2 was 29% off, and misses). The 20 prefactors of desorption were 1.5 decades off, mostly too high, which only just passes, but is no better than guessing one value for all. The 16 free-energy barriers to a first reaction on metals were 26% off, mostly too low, which misses (rev-vdW-DF2 was 26% off, mostly too low, and misses). The 14 free-energy barriers to a layer's decomposition on metals were 51% off, mostly too high, which misses, and is no better than guessing one value for all (rev-vdW-DF2 was 50% off, and misses). The worst was four times too high, in a perfect layer that left its fragments no free site, and 3 more layers gave no value. The 10 chances that a precursor reacts at a collision were 4.2 decades off, too high in 8, which misses, and is no better than guessing one value for all (rev-vdW-DF2 was 4.0 decades off, too high in 8, and misses). About half of those references are our estimates from the dose that saturates a face, whereas the calculation is for its best site. The 12 chances that H₂ or CH₄ reacts at a collision with a metal were 1.6 decades off, too high in 12, which passes (rev-vdW-DF2 was 1.0 decades off, too high in 10, and passes). The 43 full layers' densities were 27% off, which misses. On metals the outcome was right for 42 of 43 molecules that react on heating, and 18 of 27 that leave whole, which misses. Another 5 of its slowest cases hadn't ended. No rate was checked for a precursor of Mo, Ru or Hf, on a native oxide, or for any precursor on a layer.", "definitions": "Energies are electronic ones, in eV, with no zero-point term. A binding energy, a top and a reaction energy count from the surface and the molecule apart, and are negative where they lie lower. A reaction's top is its highest saddle, or what stands in for one, and its products may lie higher still. Its barrier is that top above the whole molecule's bound state, as it's given. No barrier was searched between that state and the gas or a path's start, so the desorption barrier is taken as the binding's size. A reaction's values are those of the site where its path was followed, and its product may lie lower at another. A table of the fastest reaction's rates takes each method's own fastest at each temperature. But on a layer each reaction's way in from the gas was followed too, and gives the top where it's the harder step. A layer's loss counts from the intact layer, with any co-reactant apart. It's that of one of the better-held molecules, so a weaker one may go sooner, and the last ones later. A method that has no value for it is given r²SCAN+rVV10's in the fates. Those and the uptakes are a freshly dosed layer's, before any co-reactant. A star marks what is bound to the surface, and ·H a molecule or ligand that has taken up a hydrogen.", "rates": {"about": "Rates are by transition-state theory, from each named method's energies on r²SCAN+rVV10's structures, with a value for each temperature. The spread is the range of the methods' logarithms. rev-vdW-DF2 and optB88-vdW are close kin, so their agreement shows little. Gases are ideal, with their translation, rigid rotation, symmetry number and spin. Calculated vibrations are r²SCAN+rVV10's harmonic ones, of the whole molecule and of the surface's light atoms that it engages. A small imaginary one counts as real, and any under 50 cm⁻¹ is raised to that. Vibrations from the clean face are r²SCAN+rVV10's harmonic ones for the same sort of state without the inhibitor, so they leave out any entropy that crowding takes. Estimated vibrations come from a rule of ours, which turns a gas's rigid motions into soft vibrations and is fitted to calculated ones, so their prefactors are only typical ones. On 919 calculated states, most of them outside that fit, it misses the free energy's thermal part by 12% on average (about 13-fold in a rate at 280 °C), and by far more with bulky ligands, so it's shifted to match a like calculated state where there is one. Every site is taken to cover 0.2 nm², to match the calculated one, to ignore its neighbours and to trap each molecule that strikes it while it's empty. Desorption follows from that by detailed balance. “At once” marks a constant over kT/h, about 10¹³ s⁻¹, where this theory fails and no spread is given. A reaction's rate is how fast an unreacted site is converted for good, if that were its only reaction. A product can fall back until its by-product leaves, or until a further step uses it up, which is assumed to take a second. Only the time that a site spends unreacted is counted, so a rate can exceed that step's. A layer's group that leaves as a molecule counts as lost only once it's in the gas. An H atom that splits off an arriving molecule on a metal is assumed not to return. The rate includes the wait for a molecule, so it can't exceed the collisions, and methods that all reach that limit may still differ on the barrier. Tunnelling, other conformers and a weakly bound molecule's free gliding are left out, so the spread isn't the whole error. These are single steps on an ideal face, and not rates of growth.", "celsius": [150, 250, 350], "pressures_Pa": {"precursor": 10, "inhibitor": 100, "co-reactant": 100}}, "surfaces": {"Cu(111)": {"is": "bare Cu(111)", "work_function_eV": {"r²SCAN+rVV10": 4.93}}, "HfO₂": {"is": "amorphous HfO₂ with 6.7 OH per nm²", "note": "This is one patch of 1.2 nm² of one glass, whose sites differ from each other and from other patches'.", "slab's_band_edges_from_the_vacuum_eV": {"r²SCAN+rVV10": {"highest_filled": -5.69, "lowest_empty": -1.4}, "HSE06-D3(BJ)": {"highest_filled": -6.39, "lowest_empty": -1.07}}}}, "precursor_on_the_clean_surfaces": {"Cu(111)": {"cell": "0.88 nm², 64 atoms before the gas, 4×4 k-points and 510 eV", "whole_molecule": {"held_by": "4 bonds between its Hf and the face's Cu and 3 bonds between its Cl and the face's Cu", "shortest_distances_Å": {"its Hf to the face's Cu": 2.51, "its Cl to the face's Cu": 2.43}, "its_most_stretched_bond": "Hf–Cl, by 8%", "bader_charge_of_the_bound_molecule_e": -0.3, "binding_energy_eV": {"r²SCAN+rVV10": -1.24, "rev-vdW-DF2": -0.72, "optB88-vdW": -0.78, "spread": "0.52 eV (42%)"}, "vibrations": "calculated", "desorption": {"log10_prefactor_per_second_at_250_C": 16.5, "log10_rate_constant_per_second": {"r²SCAN+rVV10": [3.0, 5.6, 7.4], "rev-vdW-DF2": [9.2, 10.6, 11.6], "optB88-vdW": [8.5, 10.1, 11.1], "spread": [6.2, 5.0, 4.2]}}}, "fastest_reaction_by_r²SCAN+rVV10_at_250_C": {"equation": "HfCl₄ → HfCl₃* + Cl*", "doubts": ["Some of these results are doubtful; see the notes after them."], "sort": "scission of its Hf–Cl bond", "lengths_at_its_top_Å": {"Hf–Cl, parting": 2.95}, "bader_charge_of_the_gas's_atoms_at_its_end_e": -0.21, "barrier_eV": {"r²SCAN+rVV10": 0.13, "rev-vdW-DF2": 0.08, "optB88-vdW": 0.08, "spread": "0.05 eV (38%)"}, "top_eV": {"r²SCAN+rVV10": -1.11, "rev-vdW-DF2": -0.64, "optB88-vdW": -0.7, "spread": "0.47 eV (42%)"}, "reaction_energy_eV": {"r²SCAN+rVV10": -1.19, "rev-vdW-DF2": -0.71, "optB88-vdW": -0.77, "spread": "0.48 eV (40%)"}, "vibrations": "calculated", "log10_prefactor_per_second_at_250_C": 12.8, "notes_on_the_results": {"doubts": ["By r²SCAN+rVV10 at 250 °C its product mostly falls back, so its rate rests on the assumed further step, and would be higher if that is quicker, as when its parts move apart on the metal or one of them desorbs."]}}, "log10_rate_of_the_fastest_reaction_per_site_per_second": {"r²SCAN+rVV10": [0.0, -1.4, -3.1], "rev-vdW-DF2": [-4.6, -6.1, -7.0], "optB88-vdW": [-3.9, -5.5, -6.5], "spread": [4.6, 4.7, 3.9]}}, "HfO₂": {"cell": "1.19 nm², 105 atoms before the gas, 1×1 k-points and 540 eV", "whole_molecule": {"held_by": "2 bonds between its Hf and the face's O, 1 bond between its Cl and the face's Hf and 2 hydrogen bonds between its Cl and the face's H", "shortest_distances_Å": {"its Hf to the face's O": 2.13, "its Cl to the face's Hf": 2.75, "its Cl to the face's H": 2.24}, "its_most_stretched_bond": "Hf–Cl, by 9%", "bader_charge_of_the_bound_molecule_e": -0.12, "binding_energy_eV": {"r²SCAN+rVV10": -2.85, "rev-vdW-DF2": -2.36, "optB88-vdW": -2.59, "HSE06-D3(BJ)": -3.03, "ωB97M-V": -3.01, "spread": "0.67 eV (24%)"}, "vibrations": "calculated", "desorption": {"log10_prefactor_per_second_at_250_C": 17.6, "log10_rate_constant_per_second": {"r²SCAN+rVV10": [-15.0, -8.7, -4.5], "rev-vdW-DF2": [-9.2, -4.1, -0.6], "optB88-vdW": [-11.9, -6.3, -2.5], "HSE06-D3(BJ)": [-17.2, -10.5, -6.0], "ωB97M-V": [-16.9, -10.3, -5.9], "spread": [8.0, 6.4, 5.4]}}}, "fastest_reaction_by_r²SCAN+rVV10_at_250_C": {"equation": "O–H* + HfCl₄ → O–HfCl₃* + HCl", "sort": "exchange of its Cl with the face's O–H", "lengths_at_its_top_Å": {"O–H, parting": 1.39, "H–Cl, forming": 1.43, "Hf–O, forming": 1.88}, "barrier_eV": {"r²SCAN+rVV10": 1.2, "rev-vdW-DF2": 1.05, "optB88-vdW": 1.1, "HSE06-D3(BJ)": 1.26, "ωB97M-V": 1.41, "spread": "0.36 eV (30%)"}, "top_eV": {"r²SCAN+rVV10": -1.64, "rev-vdW-DF2": -1.31, "optB88-vdW": -1.49, "HSE06-D3(BJ)": -1.77, "ωB97M-V": -1.6, "spread": "0.46 eV (28%)"}, "reaction_energy_with_the_by_product_in_the_gas_eV": {"r²SCAN+rVV10": -1.53, "rev-vdW-DF2": -1.23, "optB88-vdW": -1.38, "HSE06-D3(BJ)": -1.68, "ωB97M-V": -1.65, "spread": "0.45 eV (29%)"}, "desorption_barrier_of_the_by_product_eV": {"r²SCAN+rVV10": 0.39, "rev-vdW-DF2": 0.37, "optB88-vdW": 0.41, "HSE06-D3(BJ)": 0.42, "ωB97M-V": 0.34, "spread": "0.08 eV (21%)"}, "vibrations": "calculated", "log10_prefactor_per_second_at_250_C": 12.5}, "log10_rate_of_the_fastest_reaction_per_site_per_second": {"r²SCAN+rVV10": [-0.6, 1.9, 3.5], "rev-vdW-DF2": [1.3, 3.3, 4.0], "optB88-vdW": [0.7, 2.9, 3.9], "HSE06-D3(BJ)": [-1.3, 1.3, 3.1], "ωB97M-V": [-1.5, 0.0, 2.0], "spread": [2.8, 3.3, 2.0]}, "other_reactions": [{"equation": "HfCl₄ → HfCl₃* + Cl*", "r²SCAN+rVV10": {"top_eV": -2.27, "reaction_energy_eV": -2.65}, "notes_on_the_results": {"doubts": ["At 250 °C its product mostly falls back."]}}]}}, "inhibitor_on_the_clean_surfaces": {"Cu(111)": {"cell": "0.88 nm², 64 atoms before the gas, 4×4 k-points and 510 eV", "whole_molecule": {"held_by": "2 bonds between its S and the face's Cu", "shortest_distances_Å": {"its S to the face's Cu": 2.3}, "bader_charge_of_the_bound_molecule_e": 0.04, "binding_energy_eV": {"r²SCAN+rVV10": -1.26, "rev-vdW-DF2": -0.95, "optB88-vdW": -0.98, "spread": "0.31 eV (25%)"}, "vibrations": "calculated", "desorption": {"log10_prefactor_per_second_at_250_C": 16.6, "log10_rate_constant_per_second": {"r²SCAN+rVV10": [2.6, 5.3, 7.1], "rev-vdW-DF2": [6.3, 8.3, 9.6], "optB88-vdW": [6.0, 8.0, 9.4], "spread": [3.7, 3.0, 2.5]}}}, "fastest_reaction_by_r²SCAN+rVV10_at_250_C": {"equation": "Et₂S → C₄H₉S* + H*, by C–H scission", "doubts": ["Some of these results are doubtful; see the notes after them."], "sort": "scission of one of its C–H bonds", "lengths_at_its_top_Å": {"C–H, parting": 1.67}, "bader_charge_of_the_gas's_atoms_at_its_end_e": -0.59, "barrier_eV": {"r²SCAN+rVV10": 1.38, "rev-vdW-DF2": 1.44, "optB88-vdW": 1.53, "spread": "0.15 eV (11%)"}, "top_eV": {"r²SCAN+rVV10": 0.12, "rev-vdW-DF2": 0.48, "optB88-vdW": 0.55, "spread": "0.43 eV (358%)"}, "reaction_energy_eV": {"r²SCAN+rVV10": -0.7, "rev-vdW-DF2": -0.23, "optB88-vdW": -0.19, "spread": "0.51 eV (73%)"}, "vibrations": "calculated", "log10_prefactor_per_second_at_250_C": 12.8, "notes_on_the_results": {"doubts": ["By r²SCAN+rVV10 at 250 °C its H could return within a second, so its rate holds only if that H is carried off.", "Its reaction energy is that of a lower form of the product, to which no way was calculated."]}}, "log10_rate_of_the_fastest_reaction_per_site_per_second": {"r²SCAN+rVV10": [-1.6, 0.9, 1.3], "rev-vdW-DF2": [-3.2, -2.3, -1.7], "optB88-vdW": [-3.7, -3.0, -2.2], "spread": [2.1, 3.9, 3.5]}, "other_reactions": [{"equation": "Et₂S → C₂H₅S* + C₂H₅*", "doubts": ["Some of these results are doubtful; see the notes after them."], "r²SCAN+rVV10": {"top_eV": 0.16, "reaction_energy_eV": -1.25}, "notes_on_the_results": {"doubts": ["Its reaction energy is that of a lower form of the product, to which no way was calculated."]}}]}, "HfO₂": {"cell": "1.19 nm², 105 atoms before the gas, 1×1 k-points and 540 eV", "whole_molecule": {"held_by": "1 bond between its S and the face's Hf", "shortest_distances_Å": {"its S to the face's Hf": 2.9}, "bader_charge_of_the_bound_molecule_e": 0.05, "binding_energy_eV": {"r²SCAN+rVV10": -1.21, "rev-vdW-DF2": -1.04, "optB88-vdW": -1.27, "HSE06-D3(BJ)": -1.37, "ωB97M-V": -1.28, "spread": "0.33 eV (27%)"}, "vibrations": "calculated", "desorption": {"log10_prefactor_per_second_at_250_C": 16.9, "log10_rate_constant_per_second": {"r²SCAN+rVV10": [3.9, 6.4, 8.0], "rev-vdW-DF2": [5.9, 8.0, 9.4], "optB88-vdW": [3.1, 5.7, 7.5], "HSE06-D3(BJ)": [1.9, 4.8, 6.7], "ωB97M-V": [2.9, 5.6, 7.4], "spread": [4.0, 3.2, 2.7]}}}, "reactions": "None was found, of the sorts that are searched."}}, "inhibitor_layers": {"Cu(111)": {"form": "a layer of C₄H₉S from Et₂S, held by S–Cu and C–Cu bonds (Et₂S → C₄H₉S* + ½ H₂)", "molecules_in_the_cell": 4, "molecules_per_nm2": 2.7, "height_Å": 4.4, "bonds_to_the_face": {"C–Cu": {"for_each_molecule": 1.0, "mean_Å": 2.01}, "S–Cu": {"for_each_molecule": 1.5, "mean_Å": 2.37}}, "share_of_the_face_hidden_from_above": 0.89, "widest_opening_from_above_Å": 1.5, "widest_opening_with_one_missing_Å": 5.0, "energy_of_adding_the_first_eV": {"r²SCAN+rVV10": -0.41, "rev-vdW-DF2": -0.05, "optB88-vdW": -0.04, "spread": "0.37 eV (90%)"}, "loss_by_heat": {"equation": "C₄H₉S* → C₄H₈S + H*", "doubts": ["Some of these results are doubtful; see the notes after them."], "top_eV": {"r²SCAN+rVV10": 1.18, "rev-vdW-DF2": 1.18, "optB88-vdW": 1.29, "spread": "0.11 eV (9%)"}, "reaction_energy_with_the_by_product_in_the_gas_eV": {"r²SCAN+rVV10": 1.43, "rev-vdW-DF2": 1.22, "optB88-vdW": 1.38, "spread": "0.21 eV (15%)"}, "vibrations": "calculated", "log10_rate_per_molecule_per_second": {"r²SCAN+rVV10": [1.0, 3.3, 5.0], "rev-vdW-DF2": [0.9, 3.3, 4.9], "optB88-vdW": [-0.4, 2.2, 4.0], "spread": [1.4, 1.1, 1.0]}, "notes_on_the_results": {"doubts": ["Its molecules also rest on the face by a fully bonded N, O or S. Scissions at that atom weren't searched, so the layer may go far sooner than this."]}}, "loss_by_H₂O": {"equation": "C₄H₉S* + H₂O → Et₂S + OH*", "top_eV": {"r²SCAN+rVV10": 0.17, "rev-vdW-DF2": 0.3, "optB88-vdW": 0.27, "spread": "0.13 eV (76%)"}, "reaction_energy_with_the_by_product_in_the_gas_eV": {"r²SCAN+rVV10": 0.04, "rev-vdW-DF2": 0.07, "optB88-vdW": 0.15, "spread": "0.11 eV"}, "vibrations": "calculated", "log10_rate_per_molecule_per_second": {"r²SCAN+rVV10": [0.5, 0.8, 1.0], "rev-vdW-DF2": [-1.0, -0.4, 0.0], "optB88-vdW": [-0.6, -0.1, 0.2], "spread": [1.5, 1.2, 1.0]}}, "notes_on_the_results": {"doubts": ["At 200 °C, with the inhibitor at 100 Pa and what it gives off at 0.1 Pa, this layer's free energy is about 0.7 eV a cell above that of the clean face, by r²SCAN+rVV10 and a lone molecule's thermal terms. So it would fill only with more of the inhibitor, or less of that gas."]}}, "HfO₂": {"form": "a layer of whole Et₂S molecules (Et₂S → Et₂S*)", "molecules_in_the_cell": 3, "molecules_per_nm2": 2.5, "height_Å": 3.2, "bonds_to_the_face": {"S–Hf": {"for_each_molecule": 1.0, "mean_Å": 2.96}}, "share_of_the_face_hidden_from_above": 0.76, "widest_opening_from_above_Å": 3.6, "widest_opening_with_one_missing_Å": 5.6, "face's_protons_left_in_the_cell": {"O–H": 8}, "energy_of_adding_the_first_eV": {"r²SCAN+rVV10": -1.21, "rev-vdW-DF2": -1.03, "optB88-vdW": -1.27, "HSE06-D3(BJ)": -1.36, "ωB97M-V": -1.28, "spread": "0.33 eV (27%)"}, "notes_on_the_results": {"doubts": ["By r²SCAN+rVV10 this form wouldn't be taken up in 100 s at 100 Pa and then stay for a second, between 100 and 300 °C, so the layer may not form."]}}}, "precursor_on_a_full_layer": {"Cu(111)": {"note": "These take the layer as given, though r²SCAN+rVV10 doesn't show it to stay at 150 or 250 or 350 °C.", "cell": "1.48 nm², with 164 atoms in the slab and its layer, 2×2 k-points and a cutoff of 510 eV", "doubts": ["Some of these results are doubtful; see the notes after them."], "not_searched": ["The products of an attack at the S that anchors the inhibitor, with a ligand going to the face's Cu didn't keep their bonds as DFT relaxed them."], "whole_molecule": {"held_by": "bonding of its Hf to the face's Cu, bonding of its Hf to an inhibitor's S and bonding of its Cl to the face's Cu", "shortest_distances_Å": {"its Cl to the face's Cu": 2.53, "its Hf to an inhibitor's S": 2.76, "its Hf to the face's Cu": 2.82}, "height_of_its_Hf_above_the_undisturbed_layer's_highest_heavy_atom_Å": -1.1, "bader_charge_of_the_bound_molecule_e": -0.32, "binding_energy_eV": {"r²SCAN+rVV10": -1.12, "rev-vdW-DF2": -0.7, "optB88-vdW": -0.84, "spread": "0.42 eV (38%)"}, "vibrations": "estimated", "desorption": {"log10_prefactor_per_second_at_250_C": 16.8, "log10_rate_constant_per_second": {"r²SCAN+rVV10": [4.2, 6.7, 8.3], "rev-vdW-DF2": [9.2, 10.7, 11.7], "optB88-vdW": [7.5, 9.3, 10.5], "spread": [5.0, 4.0, 3.4]}}}, "fastest_reaction_by_r²SCAN+rVV10_at_250_C": {"equation": "HfCl₄ → HfCl₃* + Cl*", "doubts": ["Its way in between the inhibitors wasn't followed all the way from the gas, and may have a higher point.", "Some of these results are doubtful; see the notes after them."], "sort": "scission of its Hf–Cl bond", "lengths_at_its_top_Å": {"Hf–Cl, parting": 3.6}, "barrier_eV": {"r²SCAN+rVV10": 0.27, "rev-vdW-DF2": 0.33, "optB88-vdW": 0.37, "spread": "0.10 eV (37%)"}, "top_eV": {"r²SCAN+rVV10": -0.85, "rev-vdW-DF2": -0.38, "optB88-vdW": -0.47, "spread": "0.47 eV (55%)"}, "reaction_energy_eV": {"r²SCAN+rVV10": -0.99, "rev-vdW-DF2": -0.46, "optB88-vdW": -0.53, "spread": "0.53 eV (54%)"}, "vibrations": "from the clean face and estimated", "log10_prefactor_per_second_at_250_C": 13.1, "notes_on_the_results": {"doubts": ["By r²SCAN+rVV10 at 250 °C its product mostly falls back, so its rate rests on the assumed further step, and would be higher if that is quicker.", "The search moved inhibitors by up to 2.7 Å across the face, and the energies include that. No barrier to those moves was calculated, so the layer may block more than this shows."]}}, "log10_rate_of_the_fastest_reaction_per_site_per_second": {"r²SCAN+rVV10": [-1.6, -3.4, -4.8], "rev-vdW-DF2": [-7.6, -8.4, -9.0], "optB88-vdW": [-6.7, -7.8, -8.5], "spread": [6.0, 5.0, 4.2]}, "notes_on_the_results": {"doubts": ["The search moved inhibitors by up to 2.8 Å across the face, and the energies include that. No barrier to those moves was calculated, so the layer may block more than this shows."]}}, "HfO₂": "It wasn't calculated, since this layer isn't shown to stay at any of these temperatures, by any of the methods."}, "precursor_on_a_layer_with_one_molecule_missing": {"Cu(111)": {"note": "These take the layer as given, though r²SCAN+rVV10 doesn't show it to stay at 150 or 250 or 350 °C.", "cell": "1.48 nm², with 150 atoms in the slab and its layer, 2×2 k-points and a cutoff of 510 eV", "not_searched": ["No further reaction was searched, since in the learned potential the precursor reacts freely with the face itself."], "whole_molecule": {"held_by": "bonding of its Hf to the face's Cu and bonding of its Cl to the face's Cu", "shortest_distances_Å": {"its Cl to the face's Cu": 2.42, "its Hf to the face's Cu": 2.8}, "height_of_its_Hf_above_the_undisturbed_layer's_highest_heavy_atom_Å": -1.2, "bader_charge_of_the_bound_molecule_e": -0.32, "binding_energy_eV": {"r²SCAN+rVV10": -1.58, "rev-vdW-DF2": -1.1, "optB88-vdW": -1.23, "spread": "0.48 eV (30%)"}, "vibrations": "estimated", "desorption": {"log10_prefactor_per_second_at_250_C": 16.8, "log10_rate_constant_per_second": {"r²SCAN+rVV10": [-1.3, 2.2, 4.5], "rev-vdW-DF2": [4.5, 6.9, 8.5], "optB88-vdW": [2.9, 5.6, 7.4], "spread": [5.8, 4.7, 4.0]}}}, "fastest_reaction_by_r²SCAN+rVV10_at_250_C": {"equation": "HfCl₄ → HfCl₃* + Cl*", "doubts": ["Some of these results are doubtful; see the notes after them."], "sort": "scission of its Hf–Cl bond", "lengths_at_its_top_Å": {"Hf–Cl, parting": 3.09}, "barrier_eV": {"r²SCAN+rVV10": 0.15, "rev-vdW-DF2": 0.22, "optB88-vdW": 0.26, "spread": "0.11 eV (73%)"}, "top_eV": {"r²SCAN+rVV10": -1.43, "rev-vdW-DF2": -0.88, "optB88-vdW": -0.97, "spread": "0.55 eV (38%)"}, "reaction_energy_eV": {"r²SCAN+rVV10": -1.54, "rev-vdW-DF2": -0.96, "optB88-vdW": -1.03, "spread": "0.58 eV (38%)"}, "vibrations": "from the clean face and estimated", "log10_prefactor_per_second_at_250_C": 13.1, "notes_on_the_results": {"doubts": ["By r²SCAN+rVV10 at 250 °C its product mostly falls back, so its rate rests on the assumed further step, and would be higher if that is quicker, as when its parts move apart on the metal or one of them desorbs.", "The search moved inhibitors by up to 1.8 Å across the face, and the energies include that. No barrier to those moves was calculated, so the layer may block more than this shows."]}}, "log10_rate_of_the_fastest_reaction_per_site_per_second": {"r²SCAN+rVV10": [-0.2, 0.0, -0.4], "rev-vdW-DF2": [-1.8, -3.6, -5.0], "optB88-vdW": [-2.1, -3.0, -4.4], "spread": [1.9, 3.6, 4.6]}}, "HfO₂": "It wasn't calculated, since this layer isn't shown to stay at any of these temperatures, by any of the methods."}, "comparison": {"about": "These are calculated steps on ideal slabs, and no forecast of whether or where a film grows, even where the methods agree. A rule that we built on such steps called 22 of 50 published cases of selective deposition rightly (44%), where always saying “no selectivity” gets 25. What follows comes from the same states as the rates above. The precursor's uptake is how often an empty site gains it for at least a second. Where the bound molecule stays that long, every collision is assumed to count, less any that a calculated saddle before that state turns back. Otherwise it's the collisions times the chance of its likeliest reaction that leaves its central atom there. It has a range where a product can fall back or carry that atom off, or where the whole molecule, if it ignored its neighbours, would fill most sites but leaves within a second, as the further step that uses that state up takes a second or no time. Where r²SCAN+rVV10 has a by-product leave within that second, its calculated exit is the further step, and gives no range. By our own criterion the inhibitor stays where a lone molecule takes the layer's form within 100 s at 100 Pa, and then can't return to the gas within a second. A form that loses an H to a metal, or an acidic one to a bare metallic nitride's N or a metal's adsorbed O (whose hop to the metal is assumed), stays instead unless it's over 0.2 eV uphill in free energy, with that H adsorbed or gone as H₂ at 0.1 Pa, and always where we lack the H's energy. The layer is then taken to be complete, unless heat removes one of its molecules, or takes one over the top of a scission on a metal (other than a β hydrogen's), within a second, which may only thin it, and the precursor then has no rate. Nor has it where a form that wouldn't last crosses such a top, or loses one of two fragments other than H, sooner than it returns to the gas. Otherwise, where no form stays the surface is taken to be clean, though a few molecules may still break there, and where only another form does, whose layer wasn't calculated, the precursor has no rate. A layer is full by our own cut-off on what a further molecule gains, and a missing molecule's site is as it was before the inhibitor came. Further bonds, cross-links and reactions of a molecule's leftover ligands are left out, and only a few sorts of loss were searched. A form that has given off a by-product is assumed not to return, though on a hydroxylated oxide it might, by taking a neighbouring OH's proton.", "the_inhibitor's_fate": {"Cu(111)": {"note": "These leave out a possible way of decomposing, which wasn't searched.", "r²SCAN+rVV10": ["doesn't stay", "thins or decomposes", "doesn't stay"], "rev-vdW-DF2": ["doesn't stay", "doesn't stay", "doesn't stay"], "optB88-vdW": ["doesn't stay", "doesn't stay", "doesn't stay"]}, "HfO₂": {"r²SCAN+rVV10": ["doesn't stay", "doesn't stay", "doesn't stay"], "rev-vdW-DF2": ["doesn't stay", "doesn't stay", "doesn't stay"], "optB88-vdW": ["doesn't stay", "doesn't stay", "doesn't stay"], "HSE06-D3(BJ)": ["doesn't stay", "doesn't stay", "doesn't stay"], "ωB97M-V": ["doesn't stay", "doesn't stay", "doesn't stay"]}}, "log10_of_the_precursor's_uptake_on_Cu(111)_over_that_on_HfO₂": {"without the inhibitor": {"r²SCAN+rVV10": ["-3.0 to 0.0", "-5.5 to 0.0", "-7.2 to 0.0"], "rev-vdW-DF2": ["-8.8 to 0.0", "-10.2 to 0.0", "-11.1 to -0.1"], "optB88-vdW": ["-8.1 to 0.0", "-9.6 to 0.0", "-10.6 to 0.0"], "spread": [5.8, 4.7, 3.9]}}, "at_250_C": {"the inhibitor": "By r²SCAN+rVV10, on Cu(111) the inhibitor thins or decomposes, and on HfO₂ it doesn't stay. On Cu(111) the layer's form lasts only if the H that it loses is carried off. On Cu(111) heat removes a better-held molecule of the layer in about 10^-3 s (C₄H₉S* → C₄H₈S + H*, +1.4 eV). What that leaves can differ from the calculated gap. On Cu(111) H₂O removes a better-held molecule of the layer in about 10^-1 s (C₄H₉S* + H₂O → Et₂S + OH*, +0.0 eV). What that leaves can differ from the calculated gap. By rev-vdW-DF2 and optB88-vdW, on Cu(111) it doesn't stay.", "without the inhibitor": "By r²SCAN+rVV10, on Cu(111) the precursor is taken up by reacting (HfCl₄ → HfCl₃* + Cl*), at about 10^-1 s⁻¹, or at about 10^4 s⁻¹ if that product, which can fall back, is used up at once. On HfO₂ the precursor binds by 2.8 eV and stays, and is assumed to be taken up at every collision, which is an upper limit, as any barrier on its way in is left out. Its calculated uptake is left undecided between the two by all 3 methods."}}, "run_times": {"about": "Measured hours of all the calculations that this pair draws on, most of which other records share. A card is a GPU.", "programs": ["dft", "dft", "PET-MAD-S 1.6.0", "dft-python", "simple-dftd3 1.7"], "r²SCAN+rVV10": {"core_hours": 1142.28}, "rev-vdW-DF2": {"core_hours": 146.29}, "optB88-vdW": {"core_hours": 127.9}, "HSE06-D3(BJ)": {"core_hours": 6.35, "card_hours": 0.08}, "ωB97M-V": {"core_hours": 19.42, "card_hours": 0.19}, "searches, and other runs": {"core_hours": 397.44, "card_hours": 0.14}}}